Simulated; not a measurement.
{"formula": "Ba3In4Sn2", "space_group": "C2/m", "property": "Bader charges", "method": {"name": "r²SCAN, with Bader's analysis of the density", "program": "our DFT code", "known_error": "In our tests on over 100 crystals, our DFT code's and VASP's mean charges of an element differed by 0.01 e in the median, and by about 0.3 e at most, in perchlorates, where our DFT code's match a calculation with all the electrons."}, "notes": ["Sites are numbered by element in the order of the structure's list, and are given only where an element's atoms differ by 0.05 e or more.", "A Bader charge is not an oxidation state: in a salt it's usually smaller, and in an alloy it also counts how the atoms share the space.", "Our own script averages the atoms' charges, and gives any maximum of the density on a bond between two like atoms of a non-metal or metalloid to those atoms.", "Electrons between the atoms, as in an electride, count as an atom's unless the density has a maximum there.", "The values leave out spin–orbit coupling."], "structure": {"cell": {"a": 13.343, "b": 4.886, "c": 9.902, "beta": 98.67}, "sites": [["Ba", "2a", 0, 0, 0], ["Ba", "4i", 0.3261, 0, 0.3394], ["In", "4i", 0.0247, 0, 0.3631], ["In", "4i", 0.2584, 0, 0.9307], ["Sn", "4i", 0.3823, 0, 0.7159]], "relaxed_in": "r²SCAN", "starting_structure": "a calculated one from the Alexandria database"}, "values": {"mean_charges_e": {"Ba": 1.25, "In": -0.46, "Sn": -0.96}, "charges_of_unlike_sites_e": {"In1": -0.42, "In2": -0.5}, "mean_basin_volumes_Å3": {"Ba": 31.1, "In": 35.2, "Sn": 42.5}}, "ground_state": {"method": "r²SCAN", "program": "our DFT code", "energy_above_hull_meV_per_atom": 18, "magnetic_order": "none"}, "run_times": {"this_property": ["Our DFT code, r²SCAN single point with Bader charges (9 atoms, 300 k-points): 15 s on 16 vCPUs (AMD EPYC)."]}}